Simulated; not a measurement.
{"formula": "Ag2PtF8", "space_group": "C2/m", "property": "electric field gradients and quadrupole couplings", "method": {"name": "r²SCAN", "program": "dft", "known_error": "In our tests on 74 crystals, none a known magnet or with a U, 83 quadrupole couplings lay typically 10% from the measured ones, but small ones can be far off, and in four salts with nearly degenerate d orbitals Fe's Mössbauer splittings were mostly 1.6 to 3 times too large."}, "notes": ["The gradients are for atoms at rest. Vzz is the tensor's principal value of largest size. A site's number counts its element's sites in the structure's order.", "Spin–orbit coupling is left out, which can move the gradients at and beside Pt. In our tests it moved some heavy elements' by next to nothing, and Bi's in Bi₂Se₃ by over half.", "The gradients are those of the magnetic state, whose order, uneven filling of the orbitals or slight distortion can give a site a gradient or an asymmetry that the structure's symmetry forbids. Where it makes a site's atoms differ, the largest is given.", "The remaining notes are on the crystal's structure and ground state.", "r²SCAN can choose the wrong magnetic order, or give one to a crystal that really has none."], "caution": "Some of these results are doubtful; see the notes after them.", "structure": {"cell": {"a": 9.075, "b": 7.23, "c": 4.634, "beta": 83.16}, "sites": [["Ag", "4i", 0.3592, 0, 0.2701], ["Pt", "2a", 0, 0, 0], ["F", "4i", 0.126, 0, 0.3096], ["F", "4i", 0.415, 0, 0.754], ["F", "8j", 0.132, 0.1856, 0.809]], "relaxed_in": "r²SCAN", "starting_structure": "a calculated one from the Alexandria database"}, "values": {"sites": {"Ag": {"Vzz_1e21_V_per_m2": 18.6, "asymmetry": 0.07, "Vzz_axis": "towards a neighbouring F"}, "Pt": {"Vzz_1e21_V_per_m2": null}, "F1": {"Vzz_1e21_V_per_m2": 20.7, "asymmetry": 0.52}, "F2": {"Vzz_1e21_V_per_m2": 12.6, "asymmetry": 0.99}, "F3": {"Vzz_1e21_V_per_m2": 23.0, "asymmetry": 0.2}}}, "ground_state": {"method": "r²SCAN", "program": "dft", "energy_above_hull_meV_per_atom": 42, "magnetic_order": "antiferromagnetic"}, "notes_on_the_results": {"notes": ["In 10²¹ V/m², Vzz comes out as +7.03 (asymmetry 0.49) at Pt. That isn't given as a value, since it's what is left of large parts that cancel, on which our codes have disagreed.", "By Löwdin's projections, Ag's d orbitals hold 9.38 electrons, and dxy + dx²−y² − (dxz + dyz)/2 − dz² is +0.54, with z along the axis of Vzz. These counts move charge from anions to cations, so they compare only between sites with like neighbours, and to about 0.03 electron. A positive imbalance makes Vzz more positive, but uneven p orbitals, which aren't counted, often outweigh it.", "Where the asymmetry is near 1, Vzz's sign and axis say little.", "The remaining notes are on the crystal's structure and ground state.", "Without a U, the gap in r²SCAN of a compound with moments on an open d shell can be several times too narrow."]}, "run_times": {"this_property": ["r²SCAN single point with electric field gradients (22 atoms, 320 k-points, spin-polarised): 80 s on 16 vCPUs (AMD EPYC).", "r²SCAN single point (22 atoms, 320 k-points, spin-polarised): 97 s on 16 vCPUs (AMD EPYC).", "Together these used 47 vCPU-minutes."]}}